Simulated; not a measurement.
{"formula": "Sr2CoPdO6", "space_group": "P-1", "property": "electric field gradients and quadrupole couplings", "method": {"name": "r²SCAN+U (U = 2.3 eV on Co)", "program": "dft", "known_error": "In our tests on 74 crystals, none a known magnet or with a U, 83 quadrupole couplings lay typically 10% from the measured ones, but small ones can be far off, and in four salts with nearly degenerate d orbitals Fe's Mössbauer splittings were mostly 1.6 to 3 times too large."}, "notes": ["The gradients are for atoms at rest. Vzz is the tensor's principal value of largest size. A coupling is the size of eQVzz/h, for the isotope's tabulated quadrupole moment Q (Stone, IAEA, INDC(NDS)-0833, 2021). A site's number counts its element's sites in the structure's order.", "The gradients are those of the magnetic state, whose order, uneven filling of the orbitals or slight distortion can give a site a gradient or an asymmetry that the structure's symmetry forbids. Where it makes a site's atoms differ, the largest is given. An NQR line leaves out the hyperfine field of that order, which would split it.", "The remaining notes are on the crystal's structure and ground state.", "In our tests on oxides, the gap in r²SCAN with a U missed measured ones by 0.5 eV on average, and was about as often too wide as too narrow.", "r²SCAN+U can choose the wrong magnetic order, or give one to a crystal that really has none.", "With a U, an order of the d orbitals can distort a crystal far more than it really does."], "caution": "Some of these results are doubtful; see the notes after them.", "values": {"sites": {"Sr1": {"Vzz_1e21_V_per_m2": 4.31, "asymmetry": 0.8, "isotope": "87Sr", "quadrupole_coupling_size_MHz": 31.8, "highest_NQR_line_MHz": 5.01}, "Sr2": {"Vzz_1e21_V_per_m2": -4.49, "asymmetry": 0.68, "isotope": "87Sr", "quadrupole_coupling_size_MHz": 33.1, "highest_NQR_line_MHz": 5.3}, "Co1": {"Vzz_1e21_V_per_m2": 15.4, "asymmetry": 0.1, "Vzz_axis": "at 17° to its shortest bond (to O)", "isotope": "59Co", "quadrupole_coupling_size_MHz": 156, "highest_NQR_line_MHz": 33.5}, "Co2": {"Vzz_1e21_V_per_m2": -13.1, "asymmetry": 0.32, "Vzz_axis": "at 80° to its shortest bond (to O)", "isotope": "59Co", "quadrupole_coupling_size_MHz": 133, "highest_NQR_line_MHz": 28.2}, "Pd": {"Vzz_1e21_V_per_m2": null}, "O1": {"Vzz_1e21_V_per_m2": -12.7, "asymmetry": 0.55, "isotope": "17O", "quadrupole_coupling_size_MHz": 7.84, "highest_NQR_line_MHz": 2.23}, "O2": {"Vzz_1e21_V_per_m2": 14.8, "asymmetry": 0.17, "isotope": "17O", "quadrupole_coupling_size_MHz": 9.18, "highest_NQR_line_MHz": 2.74}, "O3": {"Vzz_1e21_V_per_m2": 12.8, "asymmetry": 0.36, "isotope": "17O", "quadrupole_coupling_size_MHz": 7.9, "highest_NQR_line_MHz": 2.31}, "O4": {"Vzz_1e21_V_per_m2": 13.9, "asymmetry": 0.46, "isotope": "17O", "quadrupole_coupling_size_MHz": 8.62, "highest_NQR_line_MHz": 2.49}, "O5": {"Vzz_1e21_V_per_m2": -8.84, "asymmetry": 0.13, "isotope": "17O", "quadrupole_coupling_size_MHz": 5.47, "highest_NQR_line_MHz": 1.64}, "O6": {"Vzz_1e21_V_per_m2": -11.2, "asymmetry": 0.32, "isotope": "17O", "quadrupole_coupling_size_MHz": 6.93, "highest_NQR_line_MHz": 2.04}}}, "structure": {"cell": {"a": 5.487, "b": 5.543, "c": 9.724, "alpha": 77.01, "beta": 74.43, "gamma": 60.74}, "sites": [["Sr", "2i", 0.1356, 0.1163, 0.6204], ["Sr", "2i", 0.2642, 0.3095, 0.1443], ["Co", "1a", 0, 0, 0], ["Co", "1h", 0.5, 0.5, 0.5], ["Pd", "2i", 0.429, 0.3733, 0.7729], ["O", "2i", 0.1554, 0.5835, 0.6394], ["O", "2i", 0.2156, 0.6227, 0.923], ["O", "2i", 0.2211, 0.8669, 0.1413], ["O", "2i", 0.268, 0.1105, 0.8598], ["O", "2i", 0.367, 0.8511, 0.3999], ["O", "2i", 0.3883, 0.4021, 0.3629]], "relaxed_in": "r²SCAN+U (U = 2.3 eV on Co)", "starting_structure": "a calculated one from the Alexandria database"}, "ground_state": {"method": "r²SCAN+U", "program": "dft", "energy_above_hull_meV_per_atom": 25, "magnetic_order": "antiferromagnetic"}, "notes_on_the_results": {"notes": ["In 10²¹ V/m², Vzz comes out as +1.8 (asymmetry 0.80) at Pd. That isn't given as a value, since it's what is left of large parts that cancel, on which our codes have disagreed.", "By Löwdin's projections, Co1's d orbitals hold 6.89 electrons, and dxy + dx²−y² − (dxz + dyz)/2 − dz² is +0.64, with z along the axis of Vzz; Co2's d orbitals hold 7.12 electrons, and dxy + dx²−y² − (dxz + dyz)/2 − dz² is −0.49, with z along the axis of Vzz. These counts move charge from anions to cations, so they compare only between sites with like neighbours, and to about 0.03 electron. A positive imbalance makes Vzz more positive, but uneven p orbitals, which aren't counted, often outweigh it.", "Where the asymmetry is near 1, Vzz's sign and axis say little.", "The remaining notes are on the crystal's structure and ground state.", "The crystal's relaxation began in space group R-3m with 20 atoms in the primitive cell, and didn't keep that symmetry.", "The electrons with a U may settle in several states, and this is the lowest that a search found in this cell."]}, "run_times": {"this_property": ["r²SCAN+U single point with electric field gradients (40 atoms, 240 k-points, spin-polarised): 23 min on 16 vCPUs (AMD EPYC).", "r²SCAN+U single point (40 atoms, 240 k-points, spin-polarised): 5.0 min on 32 vCPUs (AMD EPYC).", "Together these used 8.9 vCPU-hours."]}}